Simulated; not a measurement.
{"formula": "MnO2", "space_group": "Fd-3m", "property": "lattice thermal conductivity", "of": {"temperature_K": 300}, "method": {"name": "the phonons' Boltzmann equation with three-phonon, four-phonon and isotope scattering but none by spins, and wave-like tunnelling between branches, on forces from r²SCAN+U", "program": "The DFT code, phono3py 4.13 and FourPhonon 1.3, with our own scripts for the force constants", "known_error": "In our test of r²SCAN near 300 K on 44 crystals that are bonded in three dimensions, it lay typically 13% above single crystals' measured values and 50% above polycrystals', and one in ten was off by a factor of 2. None of those was a metal or a magnet, or held hydrogen."}, "notes": ["The conductivity is a mean over directions, for the perfect lattice as it is at 0 K, whether or not that survives to this temperature.", "The force constants were fitted to the forces in 48 randomly displaced supercells, with Born charges found by perturbation theory with PBEsol+U, on the crystal as relaxed in that, with a U of 3.9 eV on Mn.", "The forces are those of the ferromagnetic state that was calculated, at 0 K. Heat that the spins carry is left out, and so is their scattering of phonons. That scattering would lower the lattice's part, above all where the spins are disordered. In our test at 300 K, MnF₂, MnO and MnTe, and NiO and Fe₂O₃ with a U, came out at 0.7 to 1.4 times their measured conductivities, but Cr₂O₃ at 3.4 times.", "The strongest bonds set the cubic forces' share, which says little of a loosely held atom.", "The carriers' medians are weighted by the heat that each mode carries, and that of the free path needn't be the product of the other two. These medians follow whichever modes still carry the heat, so more scattering can raise them.", "Branches are counted from the lowest at each wavevector.", "The phonons' mesh has 729 wavevectors, and a listed mode's share of the heat is that of all its equivalent wavevectors together. The modes nearest Γ also stand for the longer waves that the mesh misses, so their shares, and those of the lowest frequencies, depend on the mesh.", "Tunnelling between branches is in the conductivity, and is left out of the shares of the heat and of the medians.", "The grains' walls are taken to scatter every phonon.", "The heat capacity and the diffusivity too are the vibrations' alone.", "Wavevectors q are in the reciprocal axes of the conventional cell.", "The remaining notes are on the crystal's structure and ground state.", "In our tests on oxides, the gap in r²SCAN with a U missed measured ones by 0.5 eV on average, and was about as often too wide as too narrow.", "r²SCAN+U can choose the wrong magnetic order, or give one to a crystal that really has none."], "caution": "The crystal's structure or ground state is in some doubt; see the notes after the results.", "structure": {"origin_choice": 2, "cell": {"a": 8.07}, "sites": [["Mn", "16c", 0, 0, 0], ["O", "32e", 0.2356, 0.2356, 0.2356]], "relaxed_in": "r²SCAN+U (U = 1.7 eV on Mn)", "starting_structure": "a calculated one from the Materials Project"}, "values": {"conductivity_W_per_m_K": 49, "isotopically_pure_conductivity_W_per_m_K": 49, "conductivity_in_100_nm_grains_W_per_m_K": 22, "frequency_below_which_heat_is_carried_in_100_nm_grains_cm-1": {"50%": 136, "90%": 328}, "percent_of_heat_by_the_lowest_three_branches_in_100_nm_grains": 64, "lattice_thermal_diffusivity_mm2_per_s": 19, "isochoric_heat_capacity_MJ_per_m3_K": 2.59, "heat_carriers": {"median_free_path_nm": 110, "median_speed_km_per_s": 3.7, "median_lifetime_ps": 28, "percent_of_heat_capacity_that_carries_half_the_heat": 2.1}, "frequency_below_which_heat_is_carried_cm-1": {"50%": 100, "90%": 249}, "percent_of_heat_by_frequency_cm-1": {"0 to 50": 13, "50 to 100": 36, "100 to 150": 29, "150 to 200": 7, "200 to 250": 6, "250 to 300": 4, "300 to 350": 1, "over 350": 4}, "percent_of_heat_by_branch": {"1": 22, "2": 33, "3": 26, "4": 3, "5": 3, "6": 3, "7 to 36": 11}, "modes_that_carry_the_most_heat": [{"branch": 3, "at": "q = (1/9, 1/9, 1/9)", "equivalent_wavevectors": 8, "frequency_cm-1": 58, "speed_km_per_s": 7.2, "lifetime_ps": 70, "percent_of_heat": 4.6}, {"branch": 3, "at": "q = (2/9, 0, 0)", "equivalent_wavevectors": 6, "frequency_cm-1": 59, "speed_km_per_s": 6.4, "lifetime_ps": 120, "percent_of_heat": 4.4}, {"branch": 1, "at": "q = (1/9, 1/9, 1/9)", "equivalent_wavevectors": 8, "frequency_cm-1": 30, "speed_km_per_s": 3.6, "lifetime_ps": 220, "percent_of_heat": 3.8}, {"branch": 2, "at": "q = (1/9, 1/9, 1/9)", "equivalent_wavevectors": 8, "frequency_cm-1": 30, "speed_km_per_s": 3.6, "lifetime_ps": 220, "percent_of_heat": 3.8}, {"branch": 3, "at": "q = (2/9, 2/9, 0)", "equivalent_wavevectors": 12, "frequency_cm-1": 87, "speed_km_per_s": 5.8, "lifetime_ps": 71, "percent_of_heat": 3.6}, {"branch": 3, "at": "q = (1/3, 1/9, 1/9)", "equivalent_wavevectors": 24, "frequency_cm-1": 100, "speed_km_per_s": 5.8, "lifetime_ps": 35, "percent_of_heat": 3.2}, {"branch": 2, "at": "q = (1/3, 1/9, 1/9)", "equivalent_wavevectors": 24, "frequency_cm-1": 63, "speed_km_per_s": 4.5, "lifetime_ps": 53, "percent_of_heat": 3.0}, {"branch": 2, "at": "q = (1/3, 1/3, 1/9)", "equivalent_wavevectors": 24, "frequency_cm-1": 83, "speed_km_per_s": 4.5, "lifetime_ps": 43, "percent_of_heat": 2.2}], "heat_capacity_weighted_anharmonic_linewidth_percent_of_frequency": 0.36, "cubic_forces_at_classical_thermal_displacements_percent_of_harmonic": 12, "four_phonon_percent_of_heat_carrying_phonons_scattering": 2, "tunnelling_percent_of_conductivity": 1}, "measured": ["Measured on MnO2 (phase not stated): thermal conductivity 7.234 W/(m K) (298 K).", "Measured on MnO2 (α, I4/m): thermal conductivity 0.65 W/(m K) (300 K, n-type, hydrothermally synthesized sample)."], "ground_state": {"method": "r²SCAN+U", "program": "dft", "energy_above_hull_meV_per_atom": 67, "magnetic_order": "ferromagnetic"}, "notes_on_the_results": {"notes": ["The conductivity would be 2% higher without four-phonon scattering, and 1% lower in the relaxation-time approximation.", "Our own correction for the longest sound waves, which phono3py's mesh samples poorly, gives 10% of the conductivity.", "By the fitted force constants, the lowest optical mode at Γ is 177 cm⁻¹, with 77% of its kinetic energy on Mn and 23% on O; and the lowest mode of the waves that double the cell, at L, is 86 cm⁻¹, moving the atoms mostly across the wavevector, with 65% of its kinetic energy on Mn and 35% on O. A mode can be low because its atoms are heavy, so these shares needn't show which atom is held most loosely.", "A separate calculation of its harmonic spectrum, by frozen waves, found no imaginary mode at its own wavevectors.", "The remaining notes are on the crystal's structure and ground state.", "The crystal lies 67 meV per atom above another structure of this formula, a measured one (COD 1514234) in space group P4_2/mnm.", "The gap depends on the magnetic order: on the k-points of the final runs in r²SCAN+U, an order with opposed spins at +4.6 meV per Mn has a gap about 0.4 eV wider than the given order's."]}, "run_times": {"this_property": ["Drawing of randomly displaced supercells: 1 s on 4 vCPUs (AMD EPYC).", "r²SCAN+U single point, 48 runs (spin-polarised): from 10 s (36 atoms, 12 k-points) to 29 s (60 atoms, 12 k-points) on 16 vCPUs (AMD EPYC), summing to 14 min.", "r²SCAN+U single point, 4 runs (36 atoms, 9 k-points, spin-polarised): 24 to 27 s each on 4 vCPUs (AMD EPYC), summing to 1.7 min.", "PBEsol+U single point, 2 runs (12 atoms, spin-polarised): 8 s (4×4×4 k-mesh) and 12 s (7×7×7 k-mesh) on 4 vCPUs (AMD EPYC).", "PBEsol+U relaxation (12 atoms, 4×4×4 k-mesh, spin-polarised, 5 steps): 12 s on 4 vCPUs (AMD EPYC).", "PBEsol+U single point with band energies, 3 runs (12 atoms, 7×7×7 k-mesh, spin-polarised): from 10 s (bands at 6 k-points) to 18 s (bands at 34 k-points) on 4 vCPUs (AMD EPYC), summing to 42 s.", "PBEsol+U DFPT permittivity and Born charges with their ground state (12 atoms, 5×5×5 k-mesh, further k-points of its own for the field's response, spin-polarised): 13 s on 16 vCPUs (AMD EPYC).", "phono3py and FourPhonon, phonon Boltzmann transport with three-phonon scattering and randomly sampled four-phonon processes, after a fit of force constants to given forces (12 atoms, 729 three-phonon q-points): 75 s on 16 vCPUs (AMD EPYC).", "Together these used 4.5 vCPU-hours."]}}